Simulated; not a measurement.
{"film": "amorphous ZrSiO₄", "guest": "Ag", "charge": "+1", "method": "Plane-wave PAW DFT in our DFT code, at Γ, in fixed periodic cells with one added atom of the guest. Many starts were proposed by a learned potential, and r²SCAN found every structure here, with a cutoff of 330 eV, coarse grids and a held total spin. Energies are single points at those structures, with a free spin and the program's search for lower electronic states, in r²SCAN, r²SCAN+rVV10 and PBEsol at 570 eV, and in HSE06 and DD-PBE0 at 510 eV. (The cutoffs are smooth, and the program's warnings quote their upper ends, 10% higher.) Another method may prefer another site, spin or path than r²SCAN's. DD-PBE0 is PBE0 with 1/ε∞ of exact exchange, here 0.3. A full shell with a wide gap was tested for a magnetic state only in r²SCAN. There is no spin–orbit coupling, and no thermal or zero-point term. A cell's highest filled and lowest empty Kohn–Sham levels are given where they lie at the guest, shifted for its images, which can put them outside the gap.", "cells": "The film is modelled by 6 periodic cells, with no surface, which were chosen from 8 for a low energy, a wide gap and few dangling bonds. First the learned potential PET-MAD-S 1.6 quenched them from the melt at a median rate of about 70 K/ps, with springs to keep hot anions from pairing. r²SCAN, in an earlier build of our DFT code, then aged each by keeping whichever of over 100 local disturbances lowered it, and r²SCAN+rVV10 relaxed it to zero stress. This record uses 2 of them.", "check_against_measurements": "This film and charge haven't been checked. In the method's main check, which it missed, singly charged ions' barriers in SiO₂ and As₂Se₃ were about a quarter too low. Six looser comparisons were from 56% too low to 31% too high, and four disputed or doubtful measurements were missed by factors of 2 to 9.", "known_errors": "Cells' barriers scatter by a median 21% of their mean. A missed chain leaves a barrier too high, and a missed site too low. Searched twice as hard from another seed, 11 barriers under 2.8 eV moved by a mean of 7% (37% at worst). Higher ones are usually too high: 11 moved by a mean of 12% (39% at worst), mostly downwards. The RPA, at r²SCAN's structures, differed from 113 full shells' barriers by a mean of 4%, and VASP's r²SCAN from 14 barriers by 1%. In cells four times as large, 9 barriers at charge +1 moved by a mean of 1.4%, and 3 other saddles weren't found again. Real films have rarer and deeper traps, and other defects, than a few small cells do.", "film_alone": {"atoms_in_a_cell": {"O": 72, "Si": 18, "Zr": 18}, "density_g_per_cm3": 3.84, "r²SCAN_permittivity_at_Γ_as_a_median_of_three_cells": {"static": 10.43, "optical": 3.29}, "gap_at_Γ_eV": {"r²SCAN": 4.34, "r²SCAN+rVV10": 4.32, "PBEsol": 3.81, "HSE06": 5.51, "DD-PBE0": 6.78}}, "definitions": "A cell's barrier is the highest top on the lowest chain of hops found that takes the guest from its lowest site to a site at least 10 Å away, and counts from the lowest site. The search, in r²SCAN, pulled the guest from the low sites in many directions, ran elastic bands between some of them, converged the saddles that mattered, and relaxed to both sides of each. The other methods were run only at the first site and r²SCAN's one or two highest tops, so they can miss their own highest. It's that atom's own barrier, with no field and no other defect. The charge is the whole cell's, and the barrier has no correction for its images. The film's strain energy is that of its atoms as they stand, with the guest taken away, over the untouched film. Its lasting change compares the last site with the first, each emptied and relaxed. Two of the film's atoms count as bonded up to 0.33 Å over their covalent radii's sum, unless both are Si, Ge, B or P and they share two or more N, O or C neighbours. A bond is listed as broken or made only if their distance also changes by over 0.5 Å, and a metal's contacts with metals, Si or Ge aren't listed.", "this_charge's_mean_energy_over_the_stablest_at_mid-gap_eV": {"r²SCAN": 0.0, "HSE06": 0.0}, "mean_barrier_eV": {"r²SCAN": 1.62, "r²SCAN+rVV10": 1.6, "PBEsol": 1.33, "HSE06": 1.66, "DD-PBE0": 1.67}, "methods_spread_percent_of_r²SCAN's": 21, "methods_agree_on_the_cells'_order": true, "rates": {"about": "log₁₀ of the rate a second of such a move, from each method's mean barrier, with an assumed prefactor of 10¹³ a second, no field, and the film and the charge unchanged. An error of 0.2 eV is 1.5 powers of ten at 400 °C.", "100 °C": {"r²SCAN": -8.9, "r²SCAN+rVV10": -8.6, "PBEsol": -5.0, "HSE06": -9.4, "DD-PBE0": -9.6, "r²SCAN's_slowest_and_fastest_cells": [-11.8, -5.9]}, "400 °C": {"r²SCAN": 0.9, "r²SCAN+rVV10": 1.0, "PBEsol": 3.0, "HSE06": 0.6, "DD-PBE0": 0.5, "r²SCAN's_slowest_and_fastest_cells": [-0.7, 2.5]}}, "by_cell": {"cell 1": {"search": "170 pulls and 9 bands met 33 sites and 6 converged saddles, in 4,478 force calls, of which the last 3,653 gained little or nothing.", "barrier_eV": {"r²SCAN": 1.4, "r²SCAN+rVV10": 1.39, "PBEsol": 1.05, "HSE06": 1.42, "DD-PBE0": 1.4, "RPA on r²SCAN's orbitals, at Γ only, with a screening cutoff of 400 eV": 1.4}, "r²SCAN": {"lowest_site": {"film's_bonds_changed": {"broken": {"Zr–O": 1}}, "neighbours_Å": "O 2.23, O 2.25", "guest's_Bader_charge_e": 0.71, "cell's_moment_μB": 0, "highest_filled_level": {"over_the_film's_valence_edge_eV": 0.27, "share_on_the_guest": 0.63}, "film's_strain_energy_eV": 0.44, "atoms_within_3.6_Å_of_the_guest_xyz": "O 1.04 -1.57 -1.21; O -1.35 1.46 1.05; O -2.64 0.17 -0.93; O 1.98 1.12 -1.71; O 2.23 -0.32 2.31; O -1.79 -2.61 0.87; O 0.26 1.25 3.10; O 0.27 0.02 -3.35; Si -1.13 1.84 2.61; Si 1.82 -2.82 -0.51; O 0.77 -3.34 0.61; Si 1.05 -0.15 3.40; O 0.01 -1.38 3.30"}, "highest_top": {"distance_from_the_lowest_site_Å": 7.3, "film's_bonds_changed_since_then": {"broken": {"Zr–O": 1}}, "neighbours_Å": "O 2.22, O 2.23, O 2.35, O 2.48, O 2.49, Si 2.72", "guest's_Bader_charge_e": 0.63, "cell's_moment_μB": 0, "highest_filled_level": {"over_the_film's_valence_edge_eV": 0.05, "share_on_the_guest": 0.38}, "film's_strain_energy_eV": 0.79, "atoms_within_3.6_Å_of_the_guest_xyz": "O 1.83 -1.03 -0.74; O -1.11 -0.37 -1.90; O -0.43 -0.64 2.22; O -0.44 2.22 -1.03; O -0.96 1.74 1.50; Si -1.65 2.16 0.09; Zr 1.75 -1.90 1.06; Zr 0.76 0.96 2.72; O 1.85 1.91 1.37; Si -2.06 -1.63 -1.60; Zr -0.22 1.15 -2.99; O -2.86 1.39 -0.62; O -1.07 -2.88 -1.09; O -2.97 -1.40 -0.29; O 2.29 -0.65 2.53"}, "hops": [{"top_eV": 0.97, "neighbours_at_the_top_Å": "O 2.28, O 2.37, O 2.39, O 2.43", "next_site_eV": 0.1, "neighbours_there_Å": "O 2.25, O 2.40, O 2.63, O 2.67", "guest_moves_Å": 5.1, "film's_largest_move_Å": 0.3}, {"top_eV": 0.67, "neighbours_at_the_top_Å": "O 2.30, O 2.46, O 2.54, O 2.66", "next_site_eV": 0.08, "neighbours_there_Å": "O 2.35, O 2.39, O 2.50, O 2.52", "guest_moves_Å": 5.1, "film's_largest_move_Å": 0.1, "lesser_sites_passed": 1}, {"top_eV": 1.4, "neighbours_at_the_top_Å": "O 2.22, O 2.23, O 2.35, O 2.48, O 2.49, Si 2.72", "next_site_eV": 0.29, "neighbours_there_Å": "O 2.27, O 2.41, O 2.53", "guest_moves_Å": 6.7, "film's_largest_move_Å": 1.1, "lesser_sites_passed": 1}], "film's_bonds_changed_at_the_end": {"broken": {"Zr–O": 1}}, "lasting_change_in_the_film_eV": 0.0}}, "cell 2": {"search": "192 pulls and 10 bands met 31 sites and 17 converged saddles, in 5,856 force calls, of which the last 3,695 gained little or nothing.", "barrier_eV": {"r²SCAN": 1.83, "r²SCAN+rVV10": 1.81, "PBEsol": 1.62, "HSE06": 1.9, "DD-PBE0": 1.93}, "r²SCAN": {"lowest_site": {"film's_bonds_changed": "none", "neighbours_Å": "O 2.30, O 2.44, O 2.64, O 2.65", "guest's_Bader_charge_e": 0.73, "cell's_moment_μB": 0, "highest_filled_level": {"over_the_film's_valence_edge_eV": 0.19, "share_on_the_guest": 0.59}, "film's_strain_energy_eV": 0.4, "atoms_within_3.6_Å_of_the_guest_xyz": "O 1.10 -0.13 2.02; O 0.42 -1.93 -1.43; O -1.23 1.25 1.97; O -2.19 0.66 -1.33; O -0.73 2.68 -0.23; O 2.41 1.43 0.07; O 0.80 0.35 -2.70; Si 1.53 -1.00 -2.19; Si -0.59 2.61 1.35; O 2.90 -0.84 -1.43; Zr -0.42 -0.40 3.35; O -0.80 -2.20 2.57; O 0.95 2.98 1.70"}, "highest_top": {"distance_from_the_lowest_site_Å": 8.5, "film's_bonds_changed_since_then": "none", "neighbours_Å": "O 2.15, O 2.26, O 2.53, O 2.60, Zr 2.69", "guest's_Bader_charge_e": 0.66, "cell's_moment_μB": 0, "lowest_empty_level": {"over_the_film's_valence_edge_eV": 3.58, "share_on_the_guest": 0.21}, "film's_strain_energy_eV": 0.93, "atoms_within_3.6_Å_of_the_guest_xyz": "O 1.37 0.60 -1.54; O 0.10 -1.31 1.84; O -1.83 -1.70 -0.40; O -2.43 0.68 0.63; Zr -1.88 -0.83 1.75; O -1.03 -0.31 -2.64; O 2.36 1.41 0.80; Si 0.20 0.75 -2.76; Si 2.59 1.44 -0.82; Si 1.54 -1.96 2.26; O -0.36 2.25 -2.57; O 0.22 -3.15 -1.39; O 0.69 3.38 0.20; Si -1.33 -3.20 -0.82; Zr 1.11 2.67 2.13"}, "hops": [{"top_eV": 1.53, "neighbours_at_the_top_Å": "O 2.20, O 2.21, O 2.29, O 2.35, Zr 2.73", "next_site_eV": 0.84, "neighbours_there_Å": "O 2.18, O 2.18, O 2.62, O 2.63, O 2.64", "guest_moves_Å": 7.2, "film's_largest_move_Å": 0.2, "lesser_sites_passed": 2}, {"top_eV": 1.83, "neighbours_at_the_top_Å": "O 2.15, O 2.26, O 2.53, O 2.60, Zr 2.69", "next_site_eV": 1.39, "neighbours_there_Å": "O 2.15, O 2.30, O 2.39, O 2.61", "guest_moves_Å": 3.7, "film's_largest_move_Å": 0.2}], "film's_bonds_changed_at_the_end": "none", "lasting_change_in_the_film_eV": 0.0}}}, "run_times": ["further relaxations at one charge, in r²SCAN at the searches' cutoff, in our DFT code, 2 runs (109 atoms): 73 to 80 s each on one H100.", "a stretch of the search for hops, in r²SCAN at the searches' cutoff, in our DFT code, 2 runs (109 atoms): 521 to 651 s each on one H100.", "single points in r²SCAN, with the search for lower states, in our DFT code, 4 runs (108 to 109 atoms): 157 to 482 s each on 8 vCPUs (AMD EPYC 9755).", "single points in r²SCAN, then r²SCAN+rVV10, then PBEsol, with the search for lower states, in our DFT code, 4 runs (109 atoms): 134 to 182 s each on 8 vCPUs (AMD EPYC 9755).", "single points in HSE06, then DD-PBE0, with the search for lower states, in our DFT code, 4 runs (109 atoms): 16 to 27 s each on one H100.", "relaxations of the film with the guest taken out, in r²SCAN at the searches' cutoff, in our DFT code, 2 runs (108 atoms): 164 to 225 s each on 4 vCPUs (AMD EPYC 9755).", "single point with r²SCAN, then the RPA, in our DFT code, 2 runs (109 atoms): 41 to 42 s each on one H100.", "bands that could complete a lower chain, in r²SCAN at the searches' cutoff, in our DFT code (109 atoms): 17 s on one H100."]}